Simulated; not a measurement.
{"formula": "Bi2CuTaO6", "space_group": "P2_1/c", "property": "Bader charges", "method": {"name": "r²SCAN, with Bader's analysis of the density", "program": "our DFT code", "known_error": "In our tests on over 100 crystals, our DFT code's and VASP's mean charges of an element differed by 0.01 e in the median, and by about 0.3 e at most, in perchlorates, where our DFT code's match a calculation with all the electrons."}, "notes": ["A Bader charge is not an oxidation state: in a salt it's usually smaller, and in an alloy it also counts how the atoms share the space.", "Our own script averages the atoms' charges, and gives any maximum of the density on a bond between two like atoms of a non-metal or metalloid to those atoms.", "The values leave out spin–orbit coupling.", "The remaining notes are on the crystal's structure and ground state.", "r²SCAN binds monovalent Cu in oxides too weakly against divalent Cu and the metal, by about 0.1 eV for each Cu atom in our test against measurement. So it makes Cu₂O unstable against CuO and Cu, though the real one is stable.", "r²SCAN puts Cu's and Ag's filled d levels too high, so such a compound's gap is typically 0.8 to 1.5 eV too narrow, and can close.", "With spin–orbit coupling a gap in r²SCAN is usually too narrow, so it needn't be nearer the real one than the gap without."], "structure": {"cell": {"a": 5.682, "b": 4.985, "c": 11.246, "beta": 118.74}, "sites": [["Bi", "4e", 0.2028, 0.0378, 0.7065], ["Cu", "2a", 0, 0, 0], ["Ta", "2d", 0.5, 0, 0.5], ["O", "4e", 0.1705, 0.2186, 0.4544], ["O", "4e", 0.2628, 0.7295, 0.8471], ["O", "4e", 0.4222, 0.7114, 0.1306]], "relaxed_in": "r²SCAN", "starting_structure": "a calculated one from the Alexandria database"}, "values": {"mean_charges_e": {"Bi": 1.95, "Cu": 0.72, "Ta": 2.99, "O": -1.27}, "mean_basin_volumes_Å3": {"Bi": 18.1, "Cu": 13.8, "Ta": 9.1, "O": 13.4}}, "ground_state": {"method": "r²SCAN", "program": "our DFT code", "energy_above_hull_meV_per_atom": 101, "magnetic_order": "none"}, "run_times": {"this_property": ["Our DFT code, r²SCAN single point with Bader charges (20 atoms, 144 k-points): 14 s on 16 vCPUs (AMD EPYC)."]}}